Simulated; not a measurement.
{"film": "amorphous MgSiO₃", "guest": "V", "method": "Plane-wave PAW DFT in our DFT code, at Γ, in fixed periodic cells with one added atom of the guest. Many starts were proposed by a learned potential, and r²SCAN found every structure here, with a cutoff of 330 eV, coarse grids and a held total spin. Energies are single points at those structures, with a free spin and the program's search for lower electronic states, in r²SCAN, r²SCAN+rVV10 and PBEsol at 570 eV, and in HSE06 and DD-PBE0 at 510 eV. (The cutoffs are smooth, and the program's warnings quote their upper ends, 10% higher.) Another method may prefer another site, spin or path than r²SCAN's. DD-PBE0 is PBE0 with 1/ε∞ of exact exchange, here 0.4. A full shell with a wide gap was tested for a magnetic state only in r²SCAN. There is no spin–orbit coupling, and no thermal or zero-point term. A cell's highest filled and lowest empty Kohn–Sham levels are given where they lie at the guest, shifted for its images, which can put them outside the gap.", "cells": "The film is modelled by 5 periodic cells, with no surface, which were chosen from 8 for a low energy and a wide gap. They were quenched from the melt, with springs to keep hot anions from pairing: 5 by the learned potential NEP89, under 1 GPa, at a median of about 9 K/ps. The learned potential PET-MAD-S 1.6 then annealed each briefly and kept whichever of 210 or more local disturbances lowered it, and r²SCAN+rVV10 relaxed it to zero stress. This record uses 2 of them.", "check_against_measurements": "We found no measured energy of solution or charge level to check these against. Ten ions' bonds in silica, two silicate glasses and As₂Se₃ were a mean of 3.7% from those in X-ray absorption, and mostly too long, which missed our mark of 3%. The measured ions have compensating charges nearby, which these lack, and six are in a glass of another composition.", "known_errors": "Cells scatter by a median 0.14 eV, and in 10 trials another seed's first search moved the stablest energy by a mean of 0.15 eV (each about 6% of a typical one), and at worst by 0.65 eV. In cells four times as large, 9 energies at charge +1 moved by a mean of 0.02 eV (about 1%), 16 at +2 by 0.10 eV (2%), and 10 at higher charges by 0.25 eV (5%), and at worst by 0.53 eV. About a tenth of charged sites have a potential that is centred away from the guest, and can be further off. VASP's r²SCAN, at the same structures, differed from 21 energies of solution by a mean of 0.04 eV (1.5%). A search twice as hard found a site over 0.1 eV lower for 16 of 81 charges, and ended that much higher for 3. Real films have rarer and deeper sites, and other defects, than a few small cells do, and their density may differ.", "film_alone": {"atoms_in_a_cell": {"Mg": 22, "O": 66, "Si": 22}, "density_g_per_cm3": 2.81, "r²SCAN_permittivity_at_Γ_as_a_median_of_three_cells": {"static": 7.14, "optical": 2.53}, "gap_at_Γ_eV": {"r²SCAN": 4.49, "r²SCAN+rVV10": 4.39, "PBEsol": 3.8, "HSE06": 5.57, "DD-PBE0": 7.84}}, "definitions": "An energy of solution is that of moving one atom from its own crystal (bcc V, relaxed in each semilocal method on a dense mesh), or from the vacuum, to the lowest site found in a cell. Any electrons go to or from the middle of that method's gap. A real contact sets another Fermi level, and each eV higher adds the charge × 1 eV, so a negative energy needn't mean that the metal dissolves. A charge is the whole cell's, and needn't be the guest's oxidation state. Its images are corrected by Kumagai and Oba's scheme. Charges from 0 to +4 were tried. A learned potential relaxed over 100 starts in a cell, in its voids and its bonds, and at each charge r²SCAN relaxed the lowest few and some others. In cell 1 r²SCAN also started from low sites found there for Pt, Mo and Ga. In cell 2 r²SCAN also started from low sites found there for Ni, Ru and Ag. The guest replaces no atom, so a slow reaction with the film could end lower. A charge has values only if r²SCAN leaves no loose electron, hole or spin in the film in at least half of the cells, though the film's own bonds may take up or give a pair of electrons. A level under 0 or over the gap lies in a band. Two of the film's atoms count as bonded up to 0.33 Å over their covalent radii's sum, unless both are Si, Ge, B or P and they share two or more N, O or C neighbours. A bond is listed as broken or made only if their distance also changes by over 0.5 Å, and a metal's contacts with metals, Si or Ge aren't listed.", "stablest_charge_at_mid-gap": {"r²SCAN": "+2", "r²SCAN+rVV10": "+2", "PBEsol": "+3", "HSE06": "+2", "DD-PBE0": "+2"}, "its_mean_energy_of_solution_eV": {"from_its_crystal": {"r²SCAN": -0.46, "r²SCAN+rVV10": -0.62, "PBEsol": 0.47}, "from_the_free_atom": {"r²SCAN": -5.11, "r²SCAN+rVV10": -5.53, "PBEsol": -5.51, "HSE06": -5.36, "DD-PBE0": -5.97}}, "references'_moments_μB": {"the_free_atom": 5.0}, "mean_charge_levels_over_the_valence_edge_eV": {"r²SCAN": {"+3/+2": 1.88, "+2/0": 3.47}, "r²SCAN+rVV10": {"+4/+3": -0.35, "+3/+2": 1.9, "+2/0": 3.45}, "PBEsol": {"+4/+3": -0.03, "+3/+2": 2.04, "+2/+1": 3.03, "+1/0": 3.12}, "HSE06": {"+4/+3": 0.06, "+3/+2": 2.59, "+2/0": 4.3}, "DD-PBE0": {"+4/+3": 0.88, "+3/+2": 3.72, "+2/0": 5.71}}, "methods_agree_on": {"the_stablest_charge": false, "the_sign_from_its_crystal": false, "the_sign_from_the_free_atom": true}, "by_charge": {"0": {"mean_from_its_crystal_eV": {"r²SCAN": 1.99, "r²SCAN+rVV10": 1.9, "PBEsol": 2.96}, "mean_from_the_free_atom_eV": {"r²SCAN": -2.66, "r²SCAN+rVV10": -3.01, "PBEsol": -3.01, "HSE06": -2.33, "DD-PBE0": -2.39}, "r²SCAN_lowest_sites": {"cell 1": {"from_its_crystal_eV": 2.04, "film's_bonds_changed": {"broken": {"Mg–O": 9, "Si–O": 2}, "made": {"Mg–O": 9, "Si–O": 1}}, "neighbours_Å": "O 2.10, O 2.17, O 2.18, O 2.24, O 2.30, O 2.47", "guest's_Bader_charge_e": 1.51, "cell's_moment_μB": 3.0, "guest's_Hirshfeld_moment_μB": 2.67, "highest_filled_level": {"over_the_film's_valence_edge_eV": 2.46, "share_on_the_guest": 0.82}, "atoms_within_3.6_Å_of_the_guest_xyz": "O -0.57 1.30 -1.54; O -0.38 0.92 1.93; O 1.34 1.68 0.32; O 1.08 -1.24 -1.52; O 0.92 -1.67 1.29; O -2.06 -0.93 -0.99; Mg 0.31 0.06 -2.74; Mg 1.14 -0.26 2.70; Si 0.47 2.41 1.75; Mg -3.09 0.06 0.39; O -1.74 -2.33 1.37; O -2.59 1.83 0.57; Si -0.29 -2.50 2.09; Si 2.99 1.25 0.50; Si 1.00 -2.89 -1.53; O 2.99 0.13 1.69; Si -0.78 2.80 -2.10"}, "cell 2": {"from_its_crystal_eV": 1.93, "film's_bonds_changed": {"broken": {"Mg–O": 10, "Si–O": 1}, "made": {"Mg–O": 5}}, "neighbours_Å": "O 2.06, O 2.08, O 2.10, O 2.17, O 2.25, O 2.38, Si 2.46", "guest's_Bader_charge_e": 1.45, "cell's_moment_μB": 3.0, "guest's_Hirshfeld_moment_μB": 2.57, "highest_filled_level": {"over_the_film's_valence_edge_eV": 2.53, "share_on_the_guest": 0.8}}}}, "+1": {"mean_from_its_crystal_eV": {"r²SCAN+rVV10": 0.66, "PBEsol": 1.74}, "mean_from_the_free_atom_eV": {"r²SCAN": -3.84, "r²SCAN+rVV10": -4.25, "PBEsol": -4.24, "HSE06": -3.71, "DD-PBE0": -3.91}, "r²SCAN_lowest_sites": {"cell 1": {"from_its_crystal_eV": 0.73, "charge_correction_in_that_eV": 0.24, "film's_bonds_changed": {"broken": {"Mg–O": 3}, "made": {"Mg–O": 3}}, "guest's_Bader_charge_e": 0.92, "cell's_moment_μB": 4.0, "guest's_Hirshfeld_moment_μB": 3.32, "highest_filled_level": {"over_the_film's_valence_edge_eV": 2.91, "share_on_the_guest": 0.86}, "atoms_within_3.6_Å_of_the_guest_xyz": "O -1.70 0.05 -1.06; O 1.08 -1.62 0.90; O 1.78 1.18 0.64; Mg 2.87 0.31 -0.70; Mg 0.37 -1.68 2.67; Mg 0.37 0.11 -3.30; O -1.65 -1.80 2.26; Si -2.41 1.28 -1.89; Si 2.06 -2.64 0.17; O -1.26 -2.94 -1.18; O 1.16 0.05 3.23; O 2.30 0.03 -2.57; Si 1.77 2.67 1.31; O 0.27 3.26 1.38"}, "cell 2": {"charge_correction_in_that_eV": 0.22, "film's_bonds_changed": {"broken": {"Mg–O": 7}, "made": {"Mg–O": 6}}, "neighbours_Å": "O 2.06, O 2.25, O 2.29, O 2.32", "guest's_Bader_charge_e": 1.03, "cell's_moment_μB": 4.0, "guest's_Hirshfeld_moment_μB": 3.35, "highest_filled_level": {"over_the_film's_valence_edge_eV": 3.11, "share_on_the_guest": 0.69}, "atoms_within_3.6_Å_of_the_guest_xyz": "O -1.65 -0.24 1.22; O -0.06 2.06 0.90; O 1.11 1.46 -1.38; O 1.10 -1.78 -1.02; Si 0.37 2.68 -0.55; O 1.05 -0.39 2.68; Mg -1.89 1.61 1.96; Si 1.62 -2.88 0.08; Si 1.50 -1.49 -2.62; Si 2.71 1.13 -1.66; Si -2.65 -1.42 1.59; O 3.29 0.88 -0.13; O 2.55 -2.03 1.13; O -2.15 -2.78 0.75"}}}, "+2": {"mean_from_its_crystal_eV": {"r²SCAN": -0.46, "r²SCAN+rVV10": -0.62, "PBEsol": 0.61}, "mean_from_the_free_atom_eV": {"r²SCAN": -5.11, "r²SCAN+rVV10": -5.53, "PBEsol": -5.37, "HSE06": -5.36, "DD-PBE0": -5.97}, "r²SCAN_lowest_sites": {"cell 1": {"from_its_crystal_eV": -0.21, "charge_correction_in_that_eV": 1.01, "film's_bonds_changed": {"broken": {"Mg–O": 1}, "made": {"Mg–O": 1}}, "guest's_Bader_charge_e": 1.53, "cell's_moment_μB": 3.0, "guest's_Hirshfeld_moment_μB": 2.72, "highest_filled_level": {"over_the_film's_valence_edge_eV": 1.54, "share_on_the_guest": 0.85}, "atoms_within_3.6_Å_of_the_guest_xyz": "O 1.81 0.96 -0.35; O 0.75 -1.96 0.08; O 0.99 -0.15 1.97; O -1.19 0.04 -2.00; O -1.36 0.72 1.98; Mg 0.24 -2.04 1.94; O 0.15 2.86 0.41; Si 1.72 2.43 0.39; Si -0.09 0.50 3.00; O -1.79 -2.03 1.47; Mg 2.95 0.33 1.71; Mg 3.16 0.02 -1.42; Mg -3.00 -0.54 1.75; Si 1.79 -2.97 -0.62; Mg 0.25 -0.11 -3.52"}, "cell 2": {"from_its_crystal_eV": -0.71, "charge_correction_in_that_eV": 0.92, "film's_bonds_changed": {"broken": {"Mg–O": 13}, "made": {"Mg–O": 13}}, "neighbours_Å": "O 2.10, O 2.15, O 2.15, O 2.16, O 2.25, O 2.25", "guest's_Bader_charge_e": 1.52, "cell's_moment_μB": 3.0, "guest's_Hirshfeld_moment_μB": 2.65, "highest_filled_level": {"over_the_film's_valence_edge_eV": 2.13, "share_on_the_guest": 0.82}, "atoms_within_3.6_Å_of_the_guest_xyz": "O -1.76 -0.64 0.96; O 0.13 1.81 1.15; O 0.33 -1.93 -0.88; O 0.62 -1.04 1.79; O 2.01 0.39 -0.93; O -1.70 1.30 -0.72; Si -2.63 0.53 0.32; Mg -0.10 0.68 2.94; Mg 2.19 -1.68 -1.36; Si -0.80 -3.05 -0.52; Si 2.18 -1.36 2.00; Mg -1.26 -1.93 2.39; Si 0.82 3.22 0.68; Si 2.19 1.00 -2.43; Mg 3.13 1.27 0.58; O 0.74 1.40 -3.12; O 2.94 -1.97 0.62"}}}, "+3": {"mean_from_its_crystal_eV": {"r²SCAN": -0.1, "r²SCAN+rVV10": -0.33, "PBEsol": 0.47}, "mean_from_the_free_atom_eV": {"r²SCAN": -4.75, "r²SCAN+rVV10": -5.24, "PBEsol": -5.51, "HSE06": -5.16, "DD-PBE0": -5.77}, "r²SCAN_lowest_sites": {"cell 1": {"from_its_crystal_eV": -0.13, "charge_correction_in_that_eV": 1.84, "film's_bonds_changed": {"broken": {"Mg–O": 8}, "made": {"Mg–O": 5}}, "neighbours_Å": "O 1.97, O 2.02, O 2.04, O 2.08, O 2.09, O 2.10", "guest's_Bader_charge_e": 1.94, "cell's_moment_μB": 2.0, "guest's_Hirshfeld_moment_μB": 1.79, "highest_filled_level": {"over_the_film's_valence_edge_eV": 0.25, "share_on_the_guest": 0.76}, "lowest_empty_level": {"over_the_film's_valence_edge_eV": 1.97, "share_on_the_guest": 0.77}}, "cell 2": {"from_its_crystal_eV": -0.07, "charge_correction_in_that_eV": 2.18, "film's_bonds_changed": {"broken": {"Mg–O": 13}, "made": {"Mg–O": 11}}, "neighbours_Å": "O 2.00, O 2.02, O 2.04, O 2.06, O 2.08, O 2.18", "guest's_Bader_charge_e": 1.95, "cell's_moment_μB": 2.0, "guest's_Hirshfeld_moment_μB": 1.83, "highest_filled_level": {"over_the_film's_valence_edge_eV": -0.32, "share_on_the_guest": 0.8}, "lowest_empty_level": {"over_the_film's_valence_edge_eV": 1.19, "share_on_the_guest": 0.79}, "atoms_within_3.6_Å_of_the_guest_xyz": "O 0.30 -1.79 -0.84; O -1.66 -0.68 0.93; O -1.52 1.17 -0.70; O 0.67 -0.91 1.71; O 0.25 1.74 1.11; O 1.95 0.42 -0.89; Si -2.58 0.48 0.31; Mg -0.04 0.73 2.99; Mg 2.24 -1.67 -1.42; Si -0.78 -3.01 -0.49; Si 2.22 -1.33 1.98; Mg -1.23 -1.92 2.43; Si 0.86 3.21 0.67; Si 2.21 1.01 -2.40; Mg 3.16 1.29 0.61; O 0.78 1.41 -3.12; O 2.96 -1.95 0.59"}}}, "+4": {"mean_from_its_crystal_eV": {"r²SCAN+rVV10": 2.22, "PBEsol": 2.39}, "mean_from_the_free_atom_eV": {"PBEsol": -3.58, "HSE06": -2.43, "DD-PBE0": -2.74}, "r²SCAN_lowest_sites": {"cell 1": {"from_its_crystal_eV": 2.33, "charge_correction_in_that_eV": 3.51, "film's_bonds_changed": {"broken": {"Mg–O": 7}, "made": {"Mg–O": 7}}, "neighbours_Å": "O 1.92, O 1.92, O 1.92, O 1.96, O 1.98, O 2.07", "guest's_Bader_charge_e": 2.19, "cell's_moment_μB": 1.0, "guest's_Hirshfeld_moment_μB": 0.96, "highest_filled_level": {"over_the_film's_valence_edge_eV": -1.51, "share_on_the_guest": 0.7}, "lowest_empty_level": {"over_the_film's_valence_edge_eV": -0.39, "share_on_the_guest": 0.72}}, "cell 2": {"charge_correction_in_that_eV": 3.9, "film's_bonds_changed": {"broken": {"Mg–O": 12}, "made": {"Mg–O": 9}}, "neighbours_Å": "O 1.88, O 1.89, O 1.93, O 1.98, O 1.98, O 2.20", "guest's_Bader_charge_e": 2.22, "cell's_moment_μB": 1.0, "guest's_Hirshfeld_moment_μB": 0.98, "highest_filled_level": {"over_the_film's_valence_edge_eV": -1.93, "share_on_the_guest": 0.73}, "lowest_empty_level": {"over_the_film's_valence_edge_eV": -0.71, "share_on_the_guest": 0.76}, "atoms_within_3.6_Å_of_the_guest_xyz": "O -1.56 -0.54 0.89; O 0.28 -1.65 -0.89; O 0.43 1.64 0.93; O -1.40 1.14 -0.81; O 0.71 -0.92 1.61; O 1.89 0.42 -1.05; Si -2.57 0.53 0.17; Si -0.73 -2.96 -0.51; Mg 0.01 0.86 3.06; Mg 2.32 -1.59 -1.55; Si 2.26 -1.37 1.88; Mg -1.22 -1.87 2.43; Si 0.89 3.20 0.53; Mg 3.10 1.26 0.47; Si 2.25 1.07 -2.54"}}}}, "doubts": ["Some of these results are doubtful; see the notes after them."], "notes_on_the_results": {"doubts": ["At charge 0 in cell 2, the film ends 0.24 eV lower in r²SCAN once the guest is taken out again, and that gain isn't counted.", "At charge +1 in cell 2, the film ends 0.31 eV lower in r²SCAN once the guest is taken out again, and that gain isn't counted."]}, "run_times": ["the guest's starting places, by geometry alone, 2 runs: 11 to 13 s each on 4 vCPUs (AMD EPYC 9755).", "relaxations with a learned potential, and not DFT, 20 runs (111 atoms): 6 to 38 s each on one shared H100.", "relaxations at each charge, in r²SCAN at the searches' cutoff, in our DFT code, 2 runs (111 atoms): 272 to 301 s each on one H100.", "relaxations at each charge, in r²SCAN at the searches' cutoff, in our DFT code, 11 runs (111 atoms): 456 to 1,645 s each on 4 vCPUs (AMD EPYC 9755).", "single points in r²SCAN, then r²SCAN+rVV10, then PBEsol, with the search for lower states, in our DFT code, 12 runs (110 to 111 atoms): 44 to 700 s each on 8 vCPUs (AMD EPYC, AMD EPYC 9755).", "single points in HSE06, then DD-PBE0, with the search for lower states, in our DFT code, 2 runs (110 atoms): 12 s each on one H200.", "relaxations of the film with the guest taken out, in r²SCAN at the searches' cutoff, in our DFT code, 2 runs (110 atoms): 534 to 606 s each on 4 vCPUs (AMD EPYC 9755).", "single points in r²SCAN, with the search for lower states, in our DFT code, 2 runs (110 atoms): 213 to 233 s each on 8 vCPUs (AMD EPYC 9755).", "single points in HSE06, then DD-PBE0, with the search for lower states, in our DFT code, 10 runs (111 atoms): 27 to 43 s each on one H100.", "the free atom in r²SCAN, in our DFT code (1 atoms): 92 s on 8 vCPUs (AMD EPYC).", "the free atom in r²SCAN+rVV10, in our DFT code (1 atoms): 97 s on 8 vCPUs (AMD EPYC).", "the free atom in PBEsol, in our DFT code (1 atoms): 85 s on 8 vCPUs (AMD EPYC).", "the free atom in HSE06, in our DFT code (1 atoms): 114 s on 8 vCPUs (AMD EPYC).", "the free atom in DD-PBE0, in our DFT code (1 atoms): 472 s on 8 vCPUs (AMD EPYC 9755).", "the guest's own crystal, relaxed in r²SCAN, in our DFT code (1 atoms): 15 s on 8 vCPUs (AMD EPYC).", "the guest's own crystal, relaxed in r²SCAN+rVV10, in our DFT code (1 atoms): 14 s on 8 vCPUs (AMD EPYC).", "the guest's own crystal, relaxed in PBEsol, in our DFT code (1 atoms): 9 s on 8 vCPUs (AMD EPYC)."]}